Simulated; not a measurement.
{"material": "amorphous Sr₀.₈Si₀.₂O₁.₂ on 4H-SiC", "family": "amorphous insulators on GaN and silicon carbide", "design": {"channel": "4H-SiC", "host": "Sr", "guest": "Si", "share": 0.2, "nitrogen": 0}, "what": "one periodic stack of amorphous Sr₀.₈Si₀.₂O₁.₂ and 4H-SiC(0001), with two interfaces", "formula": "Sr36C120H24O66Si129", "method": "Quenched from the melt with the learned potential PET-MAD, and partly relaxed in r²SCAN with the channel's inner planes held. The barriers use this stack's line-up, HSE06 edges for the channel, and dielectric-dependent PBE0 edges for the vibrating glass. The channel is two mirrored halves, whose backs are capped with hydrogen and face each other across a gap.", "check_against_measurements": {"summary": "Barriers for holes were compared with 18 photoemission values from three groups, mostly of simple oxides on GaN. A change of insulator within one group's values was 0.63 eV off, against 1.03 eV for predicting no change, but among the metal oxides alone it was hardly better than predicting no change. Barriers for electrons failed the same check (1.6 eV off, no better than no change), and oxynitrides, the interface's own dipole and the other properties are unchecked.", "properties": {"barrier for holes": {"bar": "missed, with an error in a change of 0.63 eV, where 0.5 was allowed and predicting no change gives 1.03", "least_change_taken_as_resolved": "0.65 eV"}}, "failed": {"barrier for electrons": "an error in a change of 1.63 eV, against a bar of 0.50 and 1.60 for predicting no change"}}, "known_limit": "Against 12 measured cases on GaN and SiC, ten of this method's conduction edges were within about 0.8 eV, as often high as low. MgO's was about 3 eV too low, and that of an oxide of Al and Ti 1.5 eV too high. So a change in the barrier for electrons between insulators was no better than predicting none.", "caveats": ["By our own rule, a cell is partly crystallised if its cations' strongest Bragg peak is over half a perfect crystal's. Glassy ones have 0.15 to 0.4 of it, and some lie between.", "The hybrid's gaps of these glasses can miss those of real films by about 2 eV either way. Silica's is 9.9 eV against a measured 8.9 (Afanas'ev and Stesmans, 2000), and MgO's barriers on GaN are 2.3 eV for holes and 0.1 for electrons, against a measured 1.2 and 2.8 (Supardan and colleagues, 2019)."], "quench_ps": 13.8, "partly_crystallised": false, "strongest_bragg_peak_of_the_cations": 0.198, "barriers_ev": {"electrons": 0.149, "holes": 1.8}, "r2scan_gap_at_one_k_point_ev": 0.874, "largest_force_left_ev_angstrom": 0.052, "structure_from_learned_potential": {"lattice_angstrom": [[9.228, 5.328, 0.0], [-9.228, 5.328, 0.0], [0.0, 0.0, 50.834]], "sites_fractional": [["Si", 0.0003, 0.5029, 0.5384], ["Si", 0.1621, 0.8311, 0.5378], ["Si", 0.9958, 0.9972, 0.5414], ["Si", 0.1672, 0.3361, 0.5415], ["Si", 0.3326, 0.6746, 0.5396], ["Si", 0.3327, 0.167, 0.5411], ["Si", 0.5019, 0.5032, 0.5415], ["Si", 0.6657, 0.8388, 0.5381], ["Si", 0.5031, 0.0029, 0.5381], ["Si", 0.6724, 0.3347, 0.5403], ["Si", 0.8348, 0.6666, 0.5368], ["Si", 0.8327, 0.1666, 0.5381], ["C", 0.1647, 0.6672, 0.5258], ["C", 0.3328, 0.9992, 0.5279], ["C", 0.1649, 0.1667, 0.5285], ["C", 0.3345, 0.5037, 0.5284], ["C", 0.5006, 0.8363, 0.5259], ["C", 0.5017, 0.3351, 0.5284], ["C", 0.6673, 0.6702, 0.5278], ["C", 0.8339, 0.0013, 0.5265], ["C", 0.6676, 0.168, 0.526], ["C", 0.8341, 0.5005, 0.5258], ["C", 0.9993, 0.8354, 0.526], ["C", 0.9998, 0.335, 0.5279], ["Si", 0.1662, 0.6665, 0.4891], ["Si", 0.3332, 0.0, 0.4899], ["Si", 0.1664, 0.1669, 0.4907], ["Si", 0.3335, 0.5001, 0.4906], ["Si", 0.5001, 0.8338, 0.4892], ["Si", 0.4998, 0.3337, 0.4906], ["Si", 0.6662, 0.667, 0.4897], ["Si", 0.8337, 0.0002, 0.4895], ["Si", 0.6667, 0.1669, 0.4893], ["Si", 0.8334, 0.4997, 0.4891], ["Si", 0.0, 0.8342, 0.4892], ["Si", 0.0002, 0.3337, 0.4899], ["C", 0.1667, 0.5, 0.4773], ["C", 0.3333, 0.8333, 0.4773], ["C", 0.1667, 1.0, 0.4773], ["C", 0.3333, 0.3333, 0.4773], ["C", 0.5, 0.6667, 0.4773], ["C", 0.5, 0.1667, 0.4773], ["C", 0.6667, 0.5, 0.4773], ["C", 0.8333, 0.8333, 0.4773], ["C", 0.6667, 1.0, 0.4773], ["C", 0.8333, 0.3333, 0.4773], ["C", 0.0, 0.6667, 0.4773], ["C", 0.0, 0.1667, 0.4773], ["Si", 0.1667, 0.5, 0.44], ["Si", 0.3333, 0.8333, 0.44], ["Si", 0.1667, 1.0, 0.44], ["Si", 0.3333, 0.3333, 0.44], ["Si", 0.5, 0.6667, 0.44], ["Si", 0.5, 0.1667, 0.44], ["Si", 0.6667, 0.5, 0.44], ["Si", 0.8333, 0.8333, 0.44], ["Si", 0.6667, 1.0, 0.44], ["Si", 0.8333, 0.3333, 0.44], ["Si", 0.0, 0.6667, 0.44], ["Si", 0.0, 0.1667, 0.44], ["C", 0.1667, 0.6667, 0.4276], ["C", 0.3333, 0.0, 0.4276], ["C", 0.1667, 0.1667, 0.4276], ["C", 0.3333, 0.5, 0.4276], ["C", 0.5, 0.8333, 0.4276], ["C", 0.5, 0.3333, 0.4276], ["C", 0.6667, 0.6667, 0.4276], ["C", 0.8333, 0.0, 0.4276], ["C", 0.6667, 0.1667, 0.4276], ["C", 0.8333, 0.5, 0.4276], ["C", 0.0, 0.8333, 0.4276], ["C", 0.0, 0.3333, 0.4276], ["Si", 0.1667, 0.6667, 0.3905], ["Si", 0.3333, 0.0, 0.3905], ["Si", 0.1667, 0.1667, 0.3905], ["Si", 0.3333, 0.5, 0.3905], ["Si", 0.5, 0.8333, 0.3905], ["Si", 0.5, 0.3333, 0.3905], ["Si", 0.6667, 0.6667, 0.3905], ["Si", 0.8333, 0.0, 0.3905], ["Si", 0.6667, 0.1667, 0.3905], ["Si", 0.8333, 0.5, 0.3905], ["Si", 0.0, 0.8333, 0.3905], ["Si", 0.0, 0.3333, 0.3905], ["C", 1.0, 0.5, 0.3782], ["C", 0.1667, 0.8333, 0.3782], ["C", 0.0, 0.0, 0.3782], ["C", 0.1667, 0.3333, 0.3782], ["C", 0.3333, 0.6667, 0.3782], ["C", 0.3333, 0.1667, 0.3782], ["C", 0.5, 0.5, 0.3782], ["C", 0.6667, 0.8333, 0.3782], ["C", 0.5, 1.0, 0.3782], ["C", 0.6667, 0.3333, 0.3782], ["C", 0.8333, 0.6667, 0.3782], ["C", 0.8333, 0.1667, 0.3782], ["Si", 1.0, 0.5, 0.341], ["Si", 0.1667, 0.8333, 0.341], ["Si", 0.0, 0.0, 0.341], ["Si", 0.1667, 0.3333, 0.341], ["Si", 0.3333, 0.6667, 0.341], ["Si", 0.3333, 0.1667, 0.341], ["Si", 0.5, 0.5, 0.341], ["Si", 0.6667, 0.8333, 0.341], ["Si", 0.5, 1.0, 0.341], ["Si", 0.6667, 0.3333, 0.341], ["Si", 0.8333, 0.6667, 0.341], ["Si", 0.8333, 0.1667, 0.341], ["C", 0.1667, 0.6667, 0.3286], ["C", 0.3333, 0.0, 0.3286], ["C", 0.1667, 0.1667, 0.3286], ["C", 0.3333, 0.5, 0.3286], ["C", 0.5, 0.8333, 0.3286], ["C", 0.5, 0.3333, 0.3286], ["C", 0.6667, 0.6667, 0.3286], ["C", 0.8333, 0.0, 0.3286], ["C", 0.6667, 0.1667, 0.3286], ["C", 0.8333, 0.5, 0.3286], ["C", 0.0, 0.8333, 0.3286], ["C", 0.0, 0.3333, 0.3286], ["H", 0.1667, 0.6667, 0.3075], ["H", 0.3333, 0.0, 0.3075], ["H", 0.1667, 0.1667, 0.3075], ["H", 0.3333, 0.5, 0.3075], ["H", 0.5, 0.8333, 0.3075], ["H", 0.5, 0.3333, 0.3075], ["H", 0.6667, 0.6667, 0.3075], ["H", 0.8333, 0.0, 0.3075], ["H", 0.6667, 0.1667, 0.3075], ["H", 0.8333, 0.5, 0.3075], ["H", 0.0, 0.8333, 0.3075], ["H", 0.0, 0.3333, 0.3075], ["Si", 0.0013, 0.5014, 0.0009], ["Si", 0.167, 0.8386, 0.9967], ["Si", 0.9993, 0.0036, 0.9993], ["Si", 0.1667, 0.3363, 0.0021], ["Si", 0.3334, 0.669, 0.9974], ["Si", 0.3328, 0.1703, 0.9998], ["Si", 0.5026, 0.508, 0.9964], ["Si", 0.6659, 0.8392, 0.9998], ["Si", 0.4978, 0.0019, 0.9997], ["Si", 0.6672, 0.3355, 0.0076], ["Si", 0.8331, 0.6685, 0.9988], ["Si", 0.8349, 0.1686, 0.0016], ["C", 0.1659, 0.6705, 0.0108], ["C", 0.3311, 0.0021, 0.0117], ["C", 0.1666, 0.1692, 0.0128], ["C", 0.3363, 0.5028, 0.0113], ["C", 0.4976, 0.8354, 0.0124], ["C", 0.5019, 0.3399, 0.0116], ["C", 0.6666, 0.6691, 0.0113], ["C", 0.8338, 0.0035, 0.013], ["C", 0.6673, 0.1683, 0.013], ["C", 0.8351, 0.5026, 0.0126], ["C", 0.0004, 0.8353, 0.0112], ["C", 0.9999, 0.3363, 0.014], ["Si", 0.1673, 0.6683, 0.0487], ["Si", 0.3316, 0.9989, 0.0489], ["Si", 0.1662, 0.1663, 0.0496], ["Si", 0.3351, 0.5016, 0.0489], ["Si", 0.4988, 0.833, 0.049], ["Si", 0.4995, 0.3351, 0.0499], ["Si", 0.6661, 0.6671, 0.0487], ["Si", 0.8337, 0.0003, 0.0496], ["Si", 0.6666, 0.1657, 0.0505], ["Si", 0.8346, 0.5015, 0.0504], ["Si", 0.0005, 0.8341, 0.0487], ["Si", 0.0004, 0.3338, 0.0504], ["C", 0.1667, 0.5, 0.0618], ["C", 0.3333, 0.8333, 0.0618], ["C", 0.1667, 1.0, 0.0618], ["C", 0.3333, 0.3333, 0.0618], ["C", 0.5, 0.6667, 0.0618], ["C", 0.5, 0.1667, 0.0618], ["C", 0.6667, 0.5, 0.0618], ["C", 0.8333, 0.8333, 0.0618], ["C", 0.6667, 1.0, 0.0618], ["C", 0.8333, 0.3333, 0.0618], ["C", 0.0, 0.6667, 0.0618], ["C", 0.0, 0.1667, 0.0618], ["Si", 0.1667, 0.5, 0.0991], ["Si", 0.3333, 0.8333, 0.0991], ["Si", 0.1667, 1.0, 0.0991], ["Si", 0.3333, 0.3333, 0.0991], ["Si", 0.5, 0.6667, 0.0991], ["Si", 0.5, 0.1667, 0.0991], ["Si", 0.6667, 0.5, 0.0991], ["Si", 0.8333, 0.8333, 0.0991], ["Si", 0.6667, 1.0, 0.0991], ["Si", 0.8333, 0.3333, 0.0991], ["Si", 0.0, 0.6667, 0.0991], ["Si", 0.0, 0.1667, 0.0991], ["C", 0.1667, 0.6667, 0.1115], ["C", 0.3333, 0.0, 0.1115], ["C", 0.1667, 0.1667, 0.1115], ["C", 0.3333, 0.5, 0.1115], ["C", 0.5, 0.8333, 0.1115], ["C", 0.5, 0.3333, 0.1115], ["C", 0.6667, 0.6667, 0.1115], ["C", 0.8333, 0.0, 0.1115], ["C", 0.6667, 0.1667, 0.1115], ["C", 0.8333, 0.5, 0.1115], ["C", 0.0, 0.8333, 0.1115], ["C", 0.0, 0.3333, 0.1115], ["Si", 0.1667, 0.6667, 0.1486], ["Si", 0.3333, 0.0, 0.1486], ["Si", 0.1667, 0.1667, 0.1486], ["Si", 0.3333, 0.5, 0.1486], ["Si", 0.5, 0.8333, 0.1486], ["Si", 0.5, 0.3333, 0.1486], ["Si", 0.6667, 0.6667, 0.1486], ["Si", 0.8333, 0.0, 0.1486], ["Si", 0.6667, 0.1667, 0.1486], ["Si", 0.8333, 0.5, 0.1486], ["Si", 0.0, 0.8333, 0.1486], ["Si", 0.0, 0.3333, 0.1486], ["C", 1.0, 0.5, 0.1609], ["C", 0.1667, 0.8333, 0.1609], ["C", 0.0, 0.0, 0.1609], ["C", 0.1667, 0.3333, 0.1609], ["C", 0.3333, 0.6667, 0.1609], ["C", 0.3333, 0.1667, 0.1609], ["C", 0.5, 0.5, 0.1609], ["C", 0.6667, 0.8333, 0.1609], ["C", 0.5, 1.0, 0.1609], ["C", 0.6667, 0.3333, 0.1609], ["C", 0.8333, 0.6667, 0.1609], ["C", 0.8333, 0.1667, 0.1609], ["Si", 1.0, 0.5, 0.1981], ["Si", 0.1667, 0.8333, 0.1981], ["Si", 0.0, 0.0, 0.1981], ["Si", 0.1667, 0.3333, 0.1981], ["Si", 0.3333, 0.6667, 0.1981], ["Si", 0.3333, 0.1667, 0.1981], ["Si", 0.5, 0.5, 0.1981], ["Si", 0.6667, 0.8333, 0.1981], ["Si", 0.5, 1.0, 0.1981], ["Si", 0.6667, 0.3333, 0.1981], ["Si", 0.8333, 0.6667, 0.1981], ["Si", 0.8333, 0.1667, 0.1981], ["C", 0.1667, 0.6667, 0.2105], ["C", 0.3333, 0.0, 0.2105], ["C", 0.1667, 0.1667, 0.2105], ["C", 0.3333, 0.5, 0.2105], ["C", 0.5, 0.8333, 0.2105], ["C", 0.5, 0.3333, 0.2105], ["C", 0.6667, 0.6667, 0.2105], ["C", 0.8333, 0.0, 0.2105], ["C", 0.6667, 0.1667, 0.2105], ["C", 0.8333, 0.5, 0.2105], ["C", 0.0, 0.8333, 0.2105], ["C", 0.0, 0.3333, 0.2105], ["H", 0.1667, 0.6667, 0.2316], ["H", 0.3333, 0.0, 0.2316], ["H", 0.1667, 0.1667, 0.2316], ["H", 0.3333, 0.5, 0.2316], ["H", 0.5, 0.8333, 0.2316], ["H", 0.5, 0.3333, 0.2316], ["H", 0.6667, 0.6667, 0.2316], ["H", 0.8333, 0.0, 0.2316], ["H", 0.6667, 0.1667, 0.2316], ["H", 0.8333, 0.5, 0.2316], ["H", 0.0, 0.8333, 0.2316], ["H", 0.0, 0.3333, 0.2316], ["O", 0.5273, 0.0111, 0.5711], ["Sr", 0.3997, 0.9703, 0.8766], ["O", 0.8164, 0.147, 0.571], ["Sr", 0.8261, 0.557, 0.6549], ["O", 0.3471, 0.9643, 0.706], ["Sr", 0.3461, 0.5581, 0.6009], ["O", 0.9158, 0.0269, 0.7956], ["O", 0.3381, 0.1384, 0.6312], ["O", 0.8489, 0.1912, 0.9691], ["O", 0.2569, 0.7831, 0.9173], ["O", 0.1118, 0.7149, 0.6912], ["O", 0.693, 0.0299, 0.6942], ["Sr", 0.8356, 0.7672, 0.7934], ["O", 0.9183, 0.6169, 0.7727], ["O", 0.1332, 0.8088, 0.5706], ["O", 0.9576, 0.0142, 0.7174], ["Sr", 0.5008, 0.8513, 0.9383], ["Sr", 0.9447, 0.3304, 0.6084], ["O", 0.4737, 0.9057, 0.8262], ["O", 0.8808, 0.7913, 0.8441], ["O", 0.3311, 0.666, 0.9664], ["Sr", 0.0345, 0.0659, 0.8381], ["O", 0.4914, 0.3158, 0.6966], ["O", 0.5184, 0.5206, 0.7312], ["O", 0.2605, 0.6355, 0.8121], ["Sr", 0.0555, 0.4508, 0.8419], ["O", 0.0063, 0.3278, 0.9265], ["O", 0.676, 0.0201, 0.6151], ["Si", 0.3772, 0.7371, 0.8348], ["O", 0.5817, 0.6789, 0.918], ["O", 0.6381, 0.09, 0.7659], ["O", 0.1995, 0.3133, 0.6896], ["O", 0.6982, 0.3353, 0.5713], ["Sr", 0.9384, 0.5851, 0.7259], ["Si", 0.2662, 0.788, 0.7075], ["Sr", 0.7293, 0.7245, 0.601], ["O", 0.5125, 0.0246, 0.9688], ["O", 0.5053, 0.5094, 0.9639], ["Sr", 0.351, 0.2846, 0.8755], ["O", 0.734, 0.5923, 0.6985], ["Si", 0.6695, 0.0098, 0.584], ["Sr", 0.8251, 0.8228, 0.9407], ["O", 0.85, 0.6587, 0.5695], ["O", 0.6714, 0.8517, 0.9687], ["O", 0.5939, 0.0808, 0.9064], ["Sr", 0.9413, 0.2286, 0.6865], ["Sr", 0.719, 0.8283, 0.7097], ["O", 0.2796, 0.7154, 0.8614], ["Sr", 0.5183, 0.1934, 0.9387], ["Sr", 0.8259, 0.217, 0.8901], ["Sr", 0.0519, 0.7671, 0.8694], ["O", 0.6822, 0.3942, 0.7343], ["O", 0.8335, 0.6486, 0.9675], ["Sr", 0.448, 0.8427, 0.7716], ["Sr", 0.5869, 0.1414, 0.7204], ["O", 0.2364, 0.7291, 0.7384], ["O", 0.0182, 0.7976, 0.9187], ["Si", 0.9925, 0.6635, 0.5832], ["O", 0.5819, 0.5221, 0.7844], ["O", 0.6386, 0.7664, 0.7585], ["O", 0.1702, 0.8455, 0.9641], ["O", 0.1597, 0.3409, 0.5733], ["Sr", 0.0866, 0.5344, 0.7753], ["O", 0.9999, 0.0111, 0.9678], ["O", 0.277, 0.036, 0.9218], ["O", 0.5185, 0.5188, 0.5736], ["O", 0.9804, 0.671, 0.6141], ["O", 0.3651, 0.7251, 0.6939], ["Sr", 0.3792, 0.3567, 0.6563], ["O", 0.3666, 0.5569, 0.7672], ["Sr", 0.1525, 0.1523, 0.6024], ["Sr", 0.8842, 0.539, 0.9282], ["O", 0.3306, 0.7061, 0.5703], ["Sr", 0.718, 0.377, 0.7803], ["Si", 0.9955, 0.3303, 0.9575], ["O", 0.8204, 0.0581, 0.8581], ["Sr", 0.3221, 0.9157, 0.6036], ["O", 0.9081, 0.39, 0.6542], ["Si", 0.5316, 0.5915, 0.7608], ["Sr", 0.7412, 0.0875, 0.813], ["Sr", 0.1769, 0.1812, 0.9386], ["Si", 0.6053, 0.4518, 0.7138], ["O", 0.4839, 0.6688, 0.8399], ["O", 0.8975, 0.3468, 0.8061], ["O", 0.9755, 0.9765, 0.5729], ["Sr", 0.2173, 0.5514, 0.9029], ["O", 0.2306, 0.0429, 0.8624], ["Sr", 0.694, 0.801, 0.8659], ["O", 0.1743, 0.368, 0.6291], ["O", 0.0027, 0.524, 0.5716], ["O", 0.3321, 0.1555, 0.5728], ["Sr", 0.5145, 0.9401, 0.6596], ["Si", 0.5167, 0.5149, 0.9304], ["Sr", 0.2616, 0.494, 0.7214], ["O", 0.3514, 0.7517, 0.6312], ["O", 0.6129, 0.532, 0.6319], ["Sr", 0.531, 0.3238, 0.6008], ["O", 0.1399, 0.3351, 0.9699], ["O", 0.3424, 0.1925, 0.9689], ["Sr", 0.8949, 0.1259, 0.7538], ["O", 0.6604, 0.8608, 0.5713], ["O", 0.2052, 0.337, 0.8493], ["O", 0.6218, 0.4494, 0.9225], ["O", 0.355, 0.4112, 0.9173], ["Si", 0.183, 0.8681, 0.9312], ["Sr", 0.1755, 0.5698, 0.6578], ["Sr", 0.3616, 0.4645, 0.8116], ["O", 0.9725, 0.4964, 0.8842], ["O", 0.9883, 0.4736, 0.9681], ["O", 0.0014, 0.3778, 0.7345], ["Sr", 0.1925, 0.0876, 0.7003]]}, "structure_after_r2scan": {"lattice_angstrom": [[9.228, 5.328, 0.0], [-9.228, 5.328, 0.0], [0.0, 0.0, 50.834]], "sites_fractional": [["Si", 0.9996, 0.5007, 0.5381], ["Si", 0.1618, 0.8292, 0.5379], ["Si", 0.9947, 0.9946, 0.5409], ["Si", 0.1654, 0.3324, 0.5413], ["Si", 0.3321, 0.6719, 0.5398], ["Si", 0.3324, 0.1651, 0.5404], ["Si", 0.5019, 0.5, 0.5411], ["Si", 0.6651, 0.8352, 0.5377], ["Si", 0.5023, 0.0001, 0.5381], ["Si", 0.6724, 0.3327, 0.5399], ["Si", 0.8349, 0.6647, 0.5366], ["Si", 0.8304, 0.1629, 0.5382], ["C", 0.1648, 0.6654, 0.5259], ["C", 0.3323, 0.9971, 0.5278], ["C", 0.1644, 0.1647, 0.5282], ["C", 0.3336, 0.5011, 0.5286], ["C", 0.4996, 0.8336, 0.5259], ["C", 0.5016, 0.333, 0.5281], ["C", 0.6672, 0.6676, 0.5276], ["C", 0.8329, 0.9991, 0.5263], ["C", 0.6667, 0.1655, 0.526], ["C", 0.8339, 0.4988, 0.5256], ["C", 0.9993, 0.8334, 0.5259], ["C", 0.9982, 0.3321, 0.528], ["Si", 0.1662, 0.6662, 0.4893], ["Si", 0.3331, 0.9993, 0.4899], ["Si", 0.1662, 0.1665, 0.4906], ["Si", 0.3334, 0.4997, 0.4907], ["Si", 0.4998, 0.8333, 0.4893], ["Si", 0.5, 0.3334, 0.4905], ["Si", 0.6664, 0.6667, 0.4897], ["Si", 0.8336, 1.0, 0.4895], ["Si", 0.6665, 0.1664, 0.4893], ["Si", 0.8334, 0.4994, 0.4891], ["Si", 0.0002, 0.8339, 0.4893], ["Si", 0.9997, 0.333, 0.49], ["C", 0.1667, 0.5, 0.4773], ["C", 0.3333, 0.8333, 0.4773], ["C", 0.1667, 1.0, 0.4773], ["C", 0.3333, 0.3333, 0.4773], ["C", 0.5, 0.6667, 0.4773], ["C", 0.5, 0.1667, 0.4773], ["C", 0.6667, 0.5, 0.4773], ["C", 0.8333, 0.8333, 0.4773], ["C", 0.6667, 1.0, 0.4773], ["C", 0.8333, 0.3333, 0.4773], ["C", 0.0, 0.6667, 0.4773], ["C", 0.0, 0.1667, 0.4773], ["Si", 0.1667, 0.5, 0.44], ["Si", 0.3333, 0.8333, 0.44], ["Si", 0.1667, 1.0, 0.44], ["Si", 0.3333, 0.3333, 0.44], ["Si", 0.5, 0.6667, 0.44], ["Si", 0.5, 0.1667, 0.44], ["Si", 0.6667, 0.5, 0.44], ["Si", 0.8333, 0.8333, 0.44], ["Si", 0.6667, 1.0, 0.44], ["Si", 0.8333, 0.3333, 0.44], ["Si", 0.0, 0.6667, 0.44], ["Si", 0.0, 0.1667, 0.44], ["C", 0.1667, 0.6667, 0.4276], ["C", 0.3333, 0.0, 0.4276], ["C", 0.1667, 0.1667, 0.4276], ["C", 0.3333, 0.5, 0.4276], ["C", 0.5, 0.8333, 0.4276], ["C", 0.5, 0.3333, 0.4276], ["C", 0.6667, 0.6667, 0.4276], ["C", 0.8333, 0.0, 0.4276], ["C", 0.6667, 0.1667, 0.4276], ["C", 0.8333, 0.5, 0.4276], ["C", 0.0, 0.8333, 0.4276], ["C", 0.0, 0.3333, 0.4276], ["Si", 0.1667, 0.6667, 0.3905], ["Si", 0.3333, 0.0, 0.3905], ["Si", 0.1667, 0.1667, 0.3905], ["Si", 0.3333, 0.5, 0.3905], ["Si", 0.5, 0.8333, 0.3905], ["Si", 0.5, 0.3333, 0.3905], ["Si", 0.6667, 0.6667, 0.3905], ["Si", 0.8333, 0.0, 0.3905], ["Si", 0.6667, 0.1667, 0.3905], ["Si", 0.8333, 0.5, 0.3905], ["Si", 0.0, 0.8333, 0.3905], ["Si", 0.0, 0.3333, 0.3905], ["C", 1.0, 0.5, 0.3782], ["C", 0.1667, 0.8333, 0.3782], ["C", 0.0, 0.0, 0.3782], ["C", 0.1667, 0.3333, 0.3782], ["C", 0.3333, 0.6667, 0.3782], ["C", 0.3333, 0.1667, 0.3782], ["C", 0.5, 0.5, 0.3782], ["C", 0.6667, 0.8333, 0.3782], ["C", 0.5, 1.0, 0.3782], ["C", 0.6667, 0.3333, 0.3782], ["C", 0.8333, 0.6667, 0.3782], ["C", 0.8333, 0.1667, 0.3782], ["Si", 1.0, 0.5, 0.341], ["Si", 0.1667, 0.8333, 0.341], ["Si", 0.0, 0.0, 0.341], ["Si", 0.1667, 0.3333, 0.341], ["Si", 0.3333, 0.6667, 0.341], ["Si", 0.3333, 0.1667, 0.341], ["Si", 0.5, 0.5, 0.341], ["Si", 0.6667, 0.8333, 0.341], ["Si", 0.5, 1.0, 0.341], ["Si", 0.6667, 0.3333, 0.341], ["Si", 0.8333, 0.6667, 0.341], ["Si", 0.8333, 0.1667, 0.341], ["C", 0.1667, 0.6667, 0.3286], ["C", 0.3333, 0.0, 0.3286], ["C", 0.1667, 0.1667, 0.3286], ["C", 0.3333, 0.5, 0.3286], ["C", 0.5, 0.8333, 0.3286], ["C", 0.5, 0.3333, 0.3286], ["C", 0.6667, 0.6667, 0.3286], ["C", 0.8333, 0.0, 0.3286], ["C", 0.6667, 0.1667, 0.3286], ["C", 0.8333, 0.5, 0.3286], ["C", 0.0, 0.8333, 0.3286], ["C", 0.0, 0.3333, 0.3286], ["H", 0.1667, 0.6667, 0.3075], ["H", 0.3333, 0.0, 0.3075], ["H", 0.1667, 0.1667, 0.3075], ["H", 0.3333, 0.5, 0.3075], ["H", 0.5, 0.8333, 0.3075], ["H", 0.5, 0.3333, 0.3075], ["H", 0.6667, 0.6667, 0.3075], ["H", 0.8333, 0.0, 0.3075], ["H", 0.6667, 0.1667, 0.3075], ["H", 0.8333, 0.5, 0.3075], ["H", 0.0, 0.8333, 0.3075], ["H", 0.0, 0.3333, 0.3075], ["Si", 0.0007, 0.4983, 0.0008], ["Si", 0.1668, 0.8362, 0.9964], ["Si", 0.9985, 0.0007, 0.9995], ["Si", 0.1667, 0.3339, 0.0026], ["Si", 0.3326, 0.6656, 0.9969], ["Si", 0.333, 0.1676, 0.9998], ["Si", 0.5025, 0.5045, 0.9968], ["Si", 0.6662, 0.8359, 0.9997], ["Si", 0.4975, 0.9989, 0.9997], ["Si", 0.6665, 0.3334, 0.0078], ["Si", 0.833, 0.6651, 0.9987], ["Si", 0.8331, 0.1652, 0.002], ["C", 0.1658, 0.6684, 0.0102], ["C", 0.3309, 0.9993, 0.0116], ["C", 0.1664, 0.1667, 0.0127], ["C", 0.336, 0.501, 0.0113], ["C", 0.4974, 0.8323, 0.0119], ["C", 0.5009, 0.3373, 0.0118], ["C", 0.6669, 0.6666, 0.0113], ["C", 0.8331, 0.0006, 0.013], ["C", 0.666, 0.1657, 0.013], ["C", 0.8351, 0.5001, 0.0125], ["C", 0.0004, 0.8329, 0.0109], ["C", 0.9993, 0.3339, 0.014], ["Si", 0.1672, 0.6677, 0.0484], ["Si", 0.3313, 0.9982, 0.0488], ["Si", 0.1662, 0.1657, 0.0496], ["Si", 0.3351, 0.5013, 0.0488], ["Si", 0.4985, 0.8322, 0.0488], ["Si", 0.4995, 0.3345, 0.05], ["Si", 0.6662, 0.6667, 0.0487], ["Si", 0.8336, 0.9998, 0.0496], ["Si", 0.6663, 0.1655, 0.0506], ["Si", 0.8344, 0.5009, 0.0504], ["Si", 0.0004, 0.8336, 0.0486], ["Si", 0.0002, 0.3334, 0.0504], ["C", 0.1667, 0.5, 0.0618], ["C", 0.3333, 0.8333, 0.0618], ["C", 0.1667, 1.0, 0.0618], ["C", 0.3333, 0.3333, 0.0618], ["C", 0.5, 0.6667, 0.0618], ["C", 0.5, 0.1667, 0.0618], ["C", 0.6667, 0.5, 0.0618], ["C", 0.8333, 0.8333, 0.0618], ["C", 0.6667, 1.0, 0.0618], ["C", 0.8333, 0.3333, 0.0618], ["C", 0.0, 0.6667, 0.0618], ["C", 0.0, 0.1667, 0.0618], ["Si", 0.1667, 0.5, 0.0991], ["Si", 0.3333, 0.8333, 0.0991], ["Si", 0.1667, 1.0, 0.0991], ["Si", 0.3333, 0.3333, 0.0991], ["Si", 0.5, 0.6667, 0.0991], ["Si", 0.5, 0.1667, 0.0991], ["Si", 0.6667, 0.5, 0.0991], ["Si", 0.8333, 0.8333, 0.0991], ["Si", 0.6667, 1.0, 0.0991], ["Si", 0.8333, 0.3333, 0.0991], ["Si", 0.0, 0.6667, 0.0991], ["Si", 0.0, 0.1667, 0.0991], ["C", 0.1667, 0.6667, 0.1115], ["C", 0.3333, 0.0, 0.1115], ["C", 0.1667, 0.1667, 0.1115], ["C", 0.3333, 0.5, 0.1115], ["C", 0.5, 0.8333, 0.1115], ["C", 0.5, 0.3333, 0.1115], ["C", 0.6667, 0.6667, 0.1115], ["C", 0.8333, 0.0, 0.1115], ["C", 0.6667, 0.1667, 0.1115], ["C", 0.8333, 0.5, 0.1115], ["C", 0.0, 0.8333, 0.1115], ["C", 0.0, 0.3333, 0.1115], ["Si", 0.1667, 0.6667, 0.1486], ["Si", 0.3333, 0.0, 0.1486], ["Si", 0.1667, 0.1667, 0.1486], ["Si", 0.3333, 0.5, 0.1486], ["Si", 0.5, 0.8333, 0.1486], ["Si", 0.5, 0.3333, 0.1486], ["Si", 0.6667, 0.6667, 0.1486], ["Si", 0.8333, 0.0, 0.1486], ["Si", 0.6667, 0.1667, 0.1486], ["Si", 0.8333, 0.5, 0.1486], ["Si", 0.0, 0.8333, 0.1486], ["Si", 0.0, 0.3333, 0.1486], ["C", 1.0, 0.5, 0.1609], ["C", 0.1667, 0.8333, 0.1609], ["C", 0.0, 0.0, 0.1609], ["C", 0.1667, 0.3333, 0.1609], ["C", 0.3333, 0.6667, 0.1609], ["C", 0.3333, 0.1667, 0.1609], ["C", 0.5, 0.5, 0.1609], ["C", 0.6667, 0.8333, 0.1609], ["C", 0.5, 1.0, 0.1609], ["C", 0.6667, 0.3333, 0.1609], ["C", 0.8333, 0.6667, 0.1609], ["C", 0.8333, 0.1667, 0.1609], ["Si", 1.0, 0.5, 0.1981], ["Si", 0.1667, 0.8333, 0.1981], ["Si", 0.0, 0.0, 0.1981], ["Si", 0.1667, 0.3333, 0.1981], ["Si", 0.3333, 0.6667, 0.1981], ["Si", 0.3333, 0.1667, 0.1981], ["Si", 0.5, 0.5, 0.1981], ["Si", 0.6667, 0.8333, 0.1981], ["Si", 0.5, 1.0, 0.1981], ["Si", 0.6667, 0.3333, 0.1981], ["Si", 0.8333, 0.6667, 0.1981], ["Si", 0.8333, 0.1667, 0.1981], ["C", 0.1667, 0.6667, 0.2105], ["C", 0.3333, 0.0, 0.2105], ["C", 0.1667, 0.1667, 0.2105], ["C", 0.3333, 0.5, 0.2105], ["C", 0.5, 0.8333, 0.2105], ["C", 0.5, 0.3333, 0.2105], ["C", 0.6667, 0.6667, 0.2105], ["C", 0.8333, 0.0, 0.2105], ["C", 0.6667, 0.1667, 0.2105], ["C", 0.8333, 0.5, 0.2105], ["C", 0.0, 0.8333, 0.2105], ["C", 0.0, 0.3333, 0.2105], ["H", 0.1667, 0.6667, 0.2316], ["H", 0.3333, 0.0, 0.2316], ["H", 0.1667, 0.1667, 0.2316], ["H", 0.3333, 0.5, 0.2316], ["H", 0.5, 0.8333, 0.2316], ["H", 0.5, 0.3333, 0.2316], ["H", 0.6667, 0.6667, 0.2316], ["H", 0.8333, 0.0, 0.2316], ["H", 0.6667, 0.1667, 0.2316], ["H", 0.8333, 0.5, 0.2316], ["H", 0.0, 0.8333, 0.2316], ["H", 0.0, 0.3333, 0.2316], ["O", 0.5262, 0.0048, 0.5712], ["Sr", 0.4145, 0.939, 0.8739], ["O", 0.8116, 0.1388, 0.5713], ["Sr", 0.8294, 0.5318, 0.6545], ["O", 0.3527, 0.9225, 0.7057], ["Sr", 0.3447, 0.5438, 0.6], ["O", 0.915, 0.9824, 0.7964], ["O", 0.3378, 0.1176, 0.6304], ["O", 0.8447, 0.1847, 0.9694], ["O", 0.263, 0.7858, 0.9164], ["O", 0.119, 0.6681, 0.6939], ["O", 0.6996, 0.9928, 0.6956], ["Sr", 0.8368, 0.7217, 0.7951], ["O", 0.9238, 0.5745, 0.7736], ["O", 0.1332, 0.8059, 0.5709], ["O", 0.9637, 0.9741, 0.7178], ["Sr", 0.5055, 0.847, 0.9387], ["Sr", 0.9556, 0.3229, 0.6065], ["O", 0.4838, 0.8658, 0.8279], ["O", 0.8857, 0.7542, 0.8447], ["O", 0.3288, 0.6596, 0.9656], ["Sr", 0.0391, 0.0246, 0.8382], ["O", 0.4888, 0.2696, 0.6973], ["O", 0.5167, 0.4678, 0.7326], ["O", 0.2715, 0.595, 0.8144], ["Sr", 0.0717, 0.4162, 0.8446], ["O", 0.0063, 0.3092, 0.9273], ["O", 0.6666, 0.9972, 0.6152], ["Si", 0.3913, 0.6965, 0.8368], ["O", 0.5844, 0.6684, 0.9183], ["O", 0.6465, 0.0467, 0.7678], ["O", 0.1983, 0.2768, 0.69], ["O", 0.699, 0.3334, 0.5708], ["Sr", 0.9404, 0.5417, 0.727], ["Si", 0.2754, 0.747, 0.7093], ["Sr", 0.7241, 0.7109, 0.601], ["O", 0.512, 0.0178, 0.9685], ["O", 0.5064, 0.5042, 0.9642], ["Sr", 0.3342, 0.2289, 0.8797], ["O", 0.7321, 0.5466, 0.6992], ["Si", 0.6661, 0.9986, 0.584], ["Sr", 0.8286, 0.8171, 0.9409], ["O", 0.8507, 0.6564, 0.5693], ["O", 0.6733, 0.8454, 0.9684], ["O", 0.5951, 0.0753, 0.9055], ["Sr", 0.942, 0.1949, 0.6864], ["Sr", 0.7237, 0.7866, 0.7109], ["O", 0.2992, 0.6763, 0.864], ["Sr", 0.5136, 0.1819, 0.9383], ["Sr", 0.8312, 0.1988, 0.891], ["Sr", 0.0605, 0.7348, 0.87], ["O", 0.6848, 0.3468, 0.7346], ["O", 0.8344, 0.6425, 0.9675], ["Sr", 0.4585, 0.796, 0.7742], ["Sr", 0.5877, 0.0934, 0.7226], ["O", 0.2528, 0.6946, 0.7406], ["O", 0.0167, 0.7841, 0.9179], ["Si", 0.9917, 0.6598, 0.5831], ["O", 0.5866, 0.4725, 0.7853], ["O", 0.641, 0.7158, 0.7594], ["O", 0.1705, 0.8432, 0.9633], ["O", 0.1551, 0.3328, 0.5732], ["Sr", 0.0941, 0.4948, 0.7775], ["O", 0.9977, 0.0058, 0.9678], ["O", 0.2666, 0.0333, 0.9207], ["O", 0.5196, 0.5125, 0.5733], ["O", 0.9776, 0.6635, 0.6141], ["O", 0.375, 0.6849, 0.6955], ["Sr", 0.3825, 0.3286, 0.6565], ["O", 0.3699, 0.5078, 0.7689], ["Sr", 0.1537, 0.1369, 0.6017], ["Sr", 0.8811, 0.5281, 0.9287], ["O", 0.33, 0.6991, 0.5707], ["Sr", 0.7269, 0.3355, 0.781], ["Si", 0.9929, 0.3207, 0.9581], ["O", 0.8308, 0.0256, 0.8614], ["Sr", 0.3236, 0.8951, 0.6044], ["O", 0.9166, 0.3663, 0.6537], ["Si", 0.5339, 0.5412, 0.7621], ["Sr", 0.7514, 0.0511, 0.815], ["Sr", 0.1738, 0.1777, 0.94], ["Si", 0.6054, 0.4041, 0.7145], ["O", 0.5023, 0.6326, 0.8399], ["O", 0.9063, 0.3115, 0.8091], ["O", 0.9743, 0.9735, 0.5723], ["Sr", 0.2234, 0.5423, 0.9085], ["O", 0.2407, 0.0006, 0.8599], ["Sr", 0.7025, 0.7648, 0.8683], ["O", 0.1856, 0.3492, 0.6292], ["O", 0.0022, 0.5209, 0.5715], ["O", 0.3328, 0.1547, 0.572], ["Sr", 0.5126, 0.9037, 0.6613], ["Si", 0.5185, 0.5051, 0.9311], ["Sr", 0.2647, 0.4529, 0.723], ["O", 0.3455, 0.7247, 0.6324], ["O", 0.6158, 0.5143, 0.6323], ["Sr", 0.5294, 0.3111, 0.6], ["O", 0.14, 0.332, 0.9703], ["O", 0.344, 0.1879, 0.9688], ["Sr", 0.9003, 0.0841, 0.7542], ["O", 0.6591, 0.8523, 0.5709], ["O", 0.2091, 0.2892, 0.8494], ["O", 0.6235, 0.439, 0.9233], ["O", 0.3581, 0.4001, 0.9179], ["Si", 0.1821, 0.8641, 0.9304], ["Sr", 0.1818, 0.5331, 0.6594], ["Sr", 0.3741, 0.4219, 0.8138], ["O", 0.9827, 0.477, 0.8855], ["O", 0.987, 0.4665, 0.9676], ["O", 0.0055, 0.34, 0.7366], ["Sr", 0.2021, 0.0553, 0.7012]]}, "definitions": "The barrier for holes is the channel's valence edge less the insulator's, and that for electrons is the insulator's conduction edge less the channel's. By our own rule, the glass's valence edge passes over one filled level for every 20 anions, which in oxides usually puts it 0.2 to 0.7 eV under the highest, and with nitrogen can put it further. Its conduction edge passes over up to as many empty levels that are spread over fewer than ten atoms.", "run_times": ["r²SCAN and HSE06 on the channel's crystal (8 atoms): 8 s on 16 vCPUs (Intel Xeon).", "melt, quench and vibrations of the glass with PET-MAD, 6 runs (99 atoms): 1,245 to 2,985 s each on 4 vCPUs (AMD EPYC).", "r²SCAN relaxation of the glass in the DFT code, 6 runs (99 atoms): 154 to 745 s each on 16 vCPUs (AMD EPYC, Intel Xeon).", "levels of the glass in the DFT code, once with HSE06 and twice with dielectric-dependent PBE0, 6 runs (99 atoms): 181 to 401 s each on 16 vCPUs (AMD EPYC, Intel Xeon).", "melt and quench of the insulator on the channel with PET-MAD, 10 runs (279 atoms): 828 to 8,291 s each on 16 vCPUs (AMD EPYC, Intel Xeon).", "r²SCAN relaxation of the stack in the DFT code, 10 runs (375 atoms): 219 to 902 s each on 16 vCPUs (AMD EPYC, Intel Xeon)."]}